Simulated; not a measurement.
{"step": "star-C4* → CCC* + C*", "abbreviations": {"star-C4": "three bare carbon atoms around a fourth, C4"}, "face": "Al₃Ti(110)", "about": "Part of a survey of atoms and small clusters of C, B, Si and P, some with N or O, which a precursor or co-reactant might leave in the thermal atomic layer deposition of Al3Ti on itself. The slab was cut from the crystal at rev-vdW-DF2's lattice (a = 3.833, c = 8.610 Å), and is 8.1 Å thick, with its lowest 57% of atoms held and Al outermost. In rev-vdW-DF2 it had the lowest surface energy of 23 endings of 9 low-index faces that aren't polar, each in its smallest cell, at chemical potentials midway between those of the film's equilibria with its two neighbouring solids. In rev-vdW-DF2's tests of this slab with Cl, CO and an adatom, a finer k-mesh than the energies' moved an energy of adsorption by up to 0.03 eV (1.9%), a wider cell (where the site was the same) by 0.007 eV (0.5%), and more held layers by 0.07 eV (4.5%), where the percentages are of those energies' mean size.", "method": "Plane-wave PAW DFT in our DFT code. rev-vdW-DF2 made the structures and vibrations, from starts that learned potentials proposed, and r²SCAN+rVV10, optB88-vdW and RPBE are single points on those structures. optB88-vdW is close kin to rev-vdW-DF2, so their agreement shows little, and RPBE has no dispersion, so it binds large fragments too weakly. A star marks what is adsorbed. Each fragment is alone in its cell on a clean face, where a film that grows is crowded and rough. Energies are electronic, with no zero-point energy unless they say so. The slab is Al66Ti18, with its lowest 48 atoms held, in a cell of 1.40 nm² by 22.5 Å, with a dipole correction. Its k-mesh is 2×2 shifted for structures and 3×3 shifted for energies, which are extrapolated from a Gaussian smearing of 0.2 eV. Each energy had a search for lower electronic states. rev-vdW-DF2's also tested for a magnet, and the other methods have spin only where it found one. Wavenumbers are with the slab held still, so by the reduced mass the stretch of a bond to one of its atoms is too low, by up to about half where that atom is much the lighter. Reactants and products are each at their lowest found, and apart, from runs that aren't among those timed here. Atoms count as bonded within 1.22 times the sum of their covalent radii plus 0.1 Å, and hollows of different stacking aren't told apart.", "search": "The learned potential PET-MAD began 18 scans and 40 guesses with the bonds half made, and refined the lowest, which it also tried at 24 other places. Another learned potential climbed from 32 copies of the lowest tops. DFT tried 4 of the lowest paths, and a lower one may exist. Moves between sites and conformers are taken to be faster than the step. One calculator jumped between all these structures, which is the likely cause of any warning on its trajectory's energy.", "known_errors": ["Against 15 barriers of small molecules on Ru, Rh, Ir and NiAl, derived from measurements (three are those of functionals that match molecular beams, one of them RPBE), the mean absolute error was 0.41 eV (46% of the mean size) in rev-vdW-DF2, 0.50 (55%) in r²SCAN+rVV10, 0.35 (39%) in optB88-vdW and 0.16 (18%) in RPBE. On average rev-vdW-DF2 put the 7 from the gas 0.56 eV (77%) too low, the 5 splittings on the surface 0.29 eV (31%) too low and the 3 recombinations 0.28 eV (22%) too high. In rev-vdW-DF2, 29 differences between them of over 0.2 eV (0.87 on average) were 58% off, and 86% had the right sign. So rev-vdW-DF2 missed our pass mark (0.2 eV and 25%, with differences under 50% off and 85% right in sign). RPBE met it. Trends between faces are barely tested. No measured case had a halogen, a precursor or a large ligand, or was on Mo or a silicide.", "No measured case had B, Si, P, a bare cluster or a C–C scission, and the error in an energy of formation grows with each atom.", "A random 162 steps were searched again on PET-MAD alone, about three times as hard and from another seed. In rev-vdW-DF2 its top was over 0.1 eV lower (about 14% of a typical barrier) in 24, and that much higher in 11. Only 10 of the lower ones were converged saddles that lead to the products, and those were at most 0.5 eV lower.", "As a test of the program alone, VASP made r²SCAN+rVV10 single points on the same structures for 1099 steps of smaller fragments without spin. Its barriers differed from our DFT code's by a mean 0.004 eV (0.6% of their mean size), and by at most 0.03."], "outcome": "The top is a saddle that was converged on DFT's forces, with a negative curvature along its mode. DFT relaxations from its two sides gave the structures before and after it. Those could stop at 0.05 eV/Å, so either may be a shelf and no true minimum.", "top_above_the_reactants_eV": {"rev-vdW-DF2": 0.98, "r²SCAN+rVV10": 0.84, "optB88-vdW": 0.97, "RPBE": 0.78, "range": "0.20 eV, 22% of their mean size (0.14 eV without RPBE)"}, "reaction_energy_eV": {"rev-vdW-DF2": -0.96, "r²SCAN+rVV10": -1.28, "optB88-vdW": -1.02, "RPBE": -1.16, "range": "0.32 eV, 29% of their mean size (0.32 eV without RPBE)", "signs": "agree"}, "rates": {"about": "By transition-state theory, at kT/h over the highest in free energy of the top and the two sides, with no tunnelling, diffusion or count of equivalent paths. Where two fragments meet, a constant is per site, and is to be multiplied by both coverages. The adsorbate's atoms vibrate harmonically on a rigid slab, with imaginary modes and those under 50 cm⁻¹ raised to that, which understates the entropy of what is loosely bound.", "°C": [200, 300, 400], "forward": {"rev-vdW-DF2_zero_point_change_to_the_top_eV": -0.07, "rev-vdW-DF2_prefactor_over_the_top_at_300_°C_per_s": "1.7e+13", "log10_rate_constant_per_s": {"rev-vdW-DF2": [3.4, 5.2, 6.5], "r²SCAN+rVV10": [4.9, 6.4, 7.5], "optB88-vdW": [3.6, 5.3, 6.6], "RPBE": [5.6, 7.0, 8.0], "range": [2.2, 1.8, 1.5], "range_without_RPBE": [1.5, 1.2, 1.0]}}, "backward": {"rev-vdW-DF2_zero_point_change_to_the_top_eV": -0.05, "rev-vdW-DF2_prefactor_over_the_top_at_300_°C_per_s": "1.1e+13", "log10_rate_constant_per_s": {"rev-vdW-DF2": [-7.1, -3.6, -1.0], "r²SCAN+rVV10": [-9.1, -5.2, -2.5], "optB88-vdW": [-7.6, -4.0, -1.4], "RPBE": [-7.1, -3.6, -1.1], "range": [2.0, 1.6, 1.5], "range_without_RPBE": [2.0, 1.6, 1.5]}}}, "in_rev-vdW-DF2": {"apart": {"star-C4*": "C to 2 Al and 1 Ti (×3); C to 1 Ti", "C*": "C to 3 Al and 1 Ti", "CCC*": "C to 2 Al and 1 Ti (×2); C to 1 Ti"}, "along_the_path": {"before": {"eV_against_the_top_on_the_structures_mesh": -0.98, "parting_C1–C2_Å": 1.45, "bonded": "C to 3 Al and 1 Ti; C to 1 Ti; C to 2 Al and 1 Ti (×2)"}, "top": {"eV_against_the_top_on_the_structures_mesh": 0.0, "parting_C1–C2_Å": 2.05, "bonded": "C to 3 Al and 1 Ti; C to 1 Ti; C to 2 Al and 1 Ti (×2)"}, "after": {"eV_against_the_top_on_the_structures_mesh": -2.0, "parting_C1–C2_Å": 3.99, "bonded": "C to 3 Al and 1 Ti; C to 1 Ti; C to 2 Al and 1 Ti (×2)"}}, "at_the_top": {"bonds_to_the_slab_Å": {"C1–Al(s)": [1.95, 2.13, 2.13], "C1–Ti(s)": [2.57], "C2–Ti(s)": [2.23], "C3–Al(s)": [1.91, 1.98], "C3–Ti(s)": [2.45], "C4–Al(s)": [1.91, 1.98], "C4–Ti(s)": [2.45]}, "own_bonds_Å": {"C2–C3": 1.35, "C2–C4": 1.35}, "bader_charge_e": -5.0, "bader_charges_e": {"C1": -2.0, "C2": -0.31, "C3": -1.35, "C4": -1.35}, "work_function_eV": {"clean": 4.3, "with_it": 4.46}, "d_band_centre_of_the_bonded_atoms_when_clean_eV": 1.23, "largest_move_of_a_slab_atom_Å": 0.37, "wavenumbers_cm-1": "514i 206 261 363 406 434 499 542 576 629 1124 1586", "structure_Å": "C1 0.00 0.00 0.36; C2 1.93 -0.01 1.06; C3 2.23 -1.32 0.91; C4 2.23 1.29 0.90; Ti(s) 2.07 -0.01 -1.16; Al(s) -0.68 -0.01 -1.46; Al(s) 0.53 -2.06 0.21; Al(s) 0.54 2.05 0.21; Al(s) 3.64 -2.33 0.12; Al(s) 3.64 2.31 0.12"}}, "run_times": ["a search for a fragment's poses with the learned potential PET-MAD (88 atoms): 731 s on 16 vCPUs (Intel Xeon).", "a search for a step's saddles with the learned potential PET-MAD (88 atoms): 416 s on 16 vCPUs (Intel Xeon).", "rev-vdW-DF2 search for a saddle and its ends in our DFT code, with the learned potential PET-MAD choosing the steps, 2 runs (88 atoms): 300 to 1,050 s each on 16 vCPUs (AMD EPYC, Intel Xeon).", "rev-vdW-DF2 relaxation of a slab in our DFT code (84 atoms): 22 s on 16 vCPUs (AMD EPYC).", "rev-vdW-DF2 single point on a slab in our DFT code, with a search for lower electronic states, 3 runs (84 to 88 atoms): 23 to 750 s each on 16 vCPUs (AMD EPYC, Intel Xeon).", "r²SCAN+rVV10 single point on a slab in our DFT code, with a search for lower electronic states, 2 runs (84 to 88 atoms): 99 to 110 s each on 16 vCPUs (AMD EPYC).", "optB88-vdW single point on a slab in our DFT code, with a search for lower electronic states, 2 runs (84 to 88 atoms): 39 to 43 s each on 16 vCPUs (AMD EPYC).", "RPBE single point on a slab in our DFT code, with a search for lower electronic states, 2 runs (84 to 88 atoms): 29 to 31 s each on 16 vCPUs (AMD EPYC).", "searches for saddles and their ends with a learned potential, and not DFT (88 atoms): 16 s on one shared H100.", "rev-vdW-DF2 force constants of an adsorbate by finite differences in our DFT code (88 atoms): 371 s on 16 vCPUs (Intel Xeon)."]}